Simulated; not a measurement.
{"formula": "BaCu2SnSe4", "space_group": "Ama2", "property": "surface energy and band edges", "of": {"face": "(0 1 1)", "terminations": ["Se, with Ba2Se2 at 0.63 Å beneath it as cut", "Se, with 2 Cu at 0.24 Å beneath it as cut"]}, "method": {"name": "r²SCAN+rVV10 on a slab, with HSE06 for the band edges that are marked so", "program": "dft", "known_error": "In our tests on ten faces, ionisation energies were on average 0.4 eV off in HSE06 and 0.8 in r²SCAN, and up to 1.1 and 1.7 too low (MgO), and seven faces' affinities 0.3 and 0.4 eV off on average, and up to 0.9 and 1.2; the surface energy is untested."}, "notes": ["The band edges given are the crystal's own.", "The surface stress is rough: in our test on one face of a metal, it went from 0.8 to 1.9 N/m with the mesh and the thickness.", "The cut breaks 5.5 Ba–Se (3.32 to 3.38 Å), 2.8 Cu–Se (2.42 Å) and 1.4 Sn–Se (2.55 Å) bonds per nm², for the two new faces together.", "The slab's two sides differ, so its energy and stress are their means, and any pair of numbers is in the order of the terminations.", "The slab is bare and stoichiometric. A learned potential (PET-OMat) chose its cut and starting positions, from which r²SCAN+rVV10 relaxed it, with its middle held. A reconstruction may have been missed.", "The values leave out spin–orbit coupling.", "The remaining notes are on the crystal's structure and ground state.", "r²SCAN+rVV10 puts Cu's and Ag's filled d levels too high, so such a compound's gap is typically 0.6 to 1.1 eV too narrow, and can close."], "caution": "Some of these results are doubtful; see the notes after them.", "values": {"mean_surface_energy_J_per_m2": 0.54, "ionisation_energy_eV": [4.23, 5.13], "electron_affinity_eV": [3.46, 4.35], "ionisation_energy_hse06_eV": [4.79, 5.58], "electron_affinity_hse06_eV": [3.22, 4.01], "work_function_eV": [4.21, 5.11], "mean_tensile_surface_stress_averaged_over_directions_N_per_m": 0.3, "outer_atoms_move_out_from_slab_middle_A": [{"Se": 0.05}, {"Se": 0.05}]}, "structure": {"cell": {"a": 11.031, "b": 11.232, "c": 6.745}, "sites": [["Ba", "4a", 0, 0, 0], ["Cu", "8c", 0.1297, 0.2201, 0.404], ["Sn", "4b", 0.25, 0.3514, 0.9044], ["Se", "4b", 0.25, 0.062, 0.253], ["Se", "4b", 0.25, 0.3901, 0.2763], ["Se", "8c", 0.0693, 0.2443, 0.7461]], "relaxed_in": "r²SCAN+rVV10", "starting_structure": "a measured one from the Crystallography Open Database", "slab": {"atoms": 48, "thickness_A": 17.3, "surface_cell": {"a": 6.55, "b": 11.03, "gamma": 90.0}}}, "ground_state": {"method": "r²SCAN+rVV10", "program": "dft", "energy_above_hull_meV_per_atom": 4, "magnetic_order": "none"}, "notes_on_the_results": {"notes": ["The slab has no gap, because its faces have states of their own or charge passes between them. Moments or a larger reconstruction could open a gap and lower the energy.", "HSE06 was run on a mesh that is coarse for a slab with no gap, so its band edges are less sure."]}, "run_times": {"this_property": ["The learned potential PET-OMat, first guess at the structure, which DFT may not use (16 atoms): 11 s on 4 vCPUs (AMD EPYC).", "The learned potential PET-OMat, screening and relaxations of candidate slabs, 3 runs (at most 128 atoms): from 50 s (1 face) to 5.8 min (13 faces) on 16 vCPUs (Intel Xeon), summing to 7.9 min.", "r²SCAN+rVV10 single point, 22 runs: from 20 s (32 atoms, 6 k-points, cell with vacuum) to 5.2 min (96 atoms, 25 k-points, cell with vacuum) on 16 vCPUs (AMD EPYC), summing to 30 min.", "r²SCAN+rVV10 single point, 2 runs (16 atoms, 90 k-points): 59 to 63 s each on 4 vCPUs (AMD EPYC).", "r²SCAN+rVV10 relaxation in a fixed cell, 7 runs (cell with vacuum): from 31 s (32 atoms, 8 k-points, 5 steps) to 3.7 min (64 atoms, 8 k-points, 7 steps) on 16 vCPUs (AMD EPYC), summing to 10 min.", "HSE06 single point with band energies (16 atoms, 48 k-points, bands at 2 k-points): 2.1 min on 16 vCPUs (Intel Xeon).", "r²SCAN+rVV10 single point with band energies, 2 runs (16 atoms, bands at 1 k-point): 25 s (48 k-points) and 37 s (63 k-points) on 4 vCPUs (AMD EPYC).", "r²SCAN+rVV10 single point with band energies, 2 runs (15 k-points, bands at 14 k-points, cell with vacuum): 99 s (48 atoms) and 3.3 min (64 atoms) on 16 vCPUs (AMD EPYC).", "HSE06 single point, 3 runs (32 atoms, cell with vacuum): from 2.2 min (6 k-points) to 3.0 min (8 k-points) on 16 vCPUs (AMD EPYC), summing to 7.5 min.", "Together these used 17 vCPU-hours.", "These runs were for 5 cuts of its faces together."]}}